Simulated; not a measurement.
{"formula": "InI", "space_group": "Cmcm", "property": "the band gap in LAK, TASK, mTASK or HLE17, semilocal stand-ins for a hybrid", "method": {"name": "a meta-GGA made for gaps, starting from the crystal as relaxed in r²SCAN+rVV10", "program": "VASP 6.6.1", "settings": {"functional": "LAK"}, "run_in": "LAK", "in_general": "Each meta-GGA is self-consistent on the ground state's structure and magnetic order, without spin–orbit coupling. In our tests against measured gaps, mean errors for s–p semiconductors and wide-gap insulators were: TASK +0.1 and −0.5 eV, mTASK +0.4 and +0.5, LAK −0.2 and −2.4, HLE17 −0.3 and −1.7, and r²SCAN −0.6 and −2.5. All were low for oxides with empty d shells, and TASK averaged −0.7 in oxides and fluorides. VASP gives the levels, and our own scripts find the band edges. Any check in GPAW calls Libxc through a wrapper of our own for LAK and HLE17, and makes some of its PAW files afresh."}, "structure": {"cell": {"a": 4.831, "b": 12.653, "c": 4.711}, "sites": [["In", "4c", 0, 0.0995, 0.25], ["I", "4c", 0, 0.353, 0.25]], "relaxed_in": "r²SCAN+rVV10", "starting_structure": "a measured one from the Crystallography Open Database"}, "values": {"band_gap_in_LAK_in_eV": 1.46, "excess_of_the_least_direct_gap_over_the_band_gap_in_LAK_in_eV": 0.19}, "notes_on_the_results": {"notes": ["Band gap in LAK, by VASP, on the structure that r²SCAN+rVV10 gave: 1.46 eV, indirect, from a point near k = (0.42, 1, 0) to a point near k = (0, 1, 0.32). The least direct gap is 1.65 eV, at a point near k = (0, 1, 0.31). Here k is in the reciprocal axes of the conventional cell.", "Band gap in r²SCAN+rVV10 itself, by our DFT code in the ground state: 1.23 eV, indirect, from a point near k = (0.42, 1, 0) to a point near k = (0, 1, 0.32)."]}, "run_times": {"this_calculation": ["VASP, LAK ground state and band-edge search (4 atoms, 75 k-points): 1.8 min on 16 vCPUs (AMD EPYC)."]}}